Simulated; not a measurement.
{"formula": "TlAlCl4", "space_group": "Pnma", "property": "refractive index and optical absorption", "method": {"name": "r²SCAN with spin–orbit coupling, by independent particles, with the shift that would give HSE06's gap without the coupling, and without excitons, local fields or phonons", "program": "dft", "known_error": "In our tests it missed 15 measured gaps of compounds of Tl, Pb or Bi by 0.4 eV on average, mostly too low, and eight refractive indices were 4% too high."}, "notes": ["Each transition is smeared by 0.1 eV, which limits how well an onset is placed.", "In our tests on five halides of Tl or Pb, HSE06's gap with the coupling was 0.4 to 1.0 eV narrower than the measured one.", "The remaining notes are on the crystal's structure and ground state.", "Without spin–orbit coupling, the gap in r²SCAN+rVV10 of a halide of Tl or Pb is typically about 10% too narrow.", "With spin–orbit coupling a gap in r²SCAN+rVV10 is usually too narrow, so it needn't be nearer the real one than the gap without."], "structure": {"cell": {"a": 10.573, "b": 6.932, "c": 9.211}, "sites": [["Tl", "4c", 0.1912, 0.25, 0.2069], ["Al", "4c", 0.0665, 0.25, 0.6878], ["Cl", "4c", 0.2368, 0.25, 0.5617], ["Cl", "4c", 0.3998, 0.25, 0.9435], ["Cl", "8d", 0.0689, 0.0009, 0.826]], "relaxed_in": "r²SCAN+rVV10", "starting_structure": "a calculated one from the Materials Project"}, "values": {"refractive_index_at_long_wavelengths": 1.78, "electronic_permittivity": 3.18, "refractive_index_at_589_nm": 1.82, "refractive_index_at_589_nm_by_polarisation": {"along a": 1.84, "along b": 1.8, "along c": 1.8}, "birefringence_at_long_wavelengths": 0.038, "birefringence_at_589_nm": 0.042, "abbe_number": 33, "onset_of_direct_absorption_at_1_per_μm_eV": 5.44, "onset_above_band_gap_eV": 0.09, "onset_of_direct_absorption_at_10_per_μm_eV": 5.64, "direct_absorption_at_589_nm_per_μm": 0, "efficiency_of_an_ideal_solar_cell_0.5_μm_thick_by_direct_absorption_percent": 0.0}, "ground_state": {"method": "r²SCAN+rVV10", "program": "dft", "energy_above_hull_meV_per_atom": 0, "magnetic_order": "none"}, "notes_on_the_results": {"notes": ["Every transition is moved up by 0.60 eV, which without the coupling would make the least direct gap 5.90 eV, as in HSE06. The coupling narrows r²SCAN's least direct gap by 0.52 eV, to 4.79 eV, which the shift makes 5.38 eV. It narrows r²SCAN's band gap by 0.47 eV, and the same change turns the 5.82 eV in HSE06 into 5.35 eV.", "Some polarisation reaches 1 per μm at 5.40 eV, and at 5.52 eV all of them do, a spread of 0.12 eV. By axis, it is first reached at 5.40 eV along a, 5.52 eV along b and 5.48 eV along c.", "Up to 12 eV, the mean ε₂, smoothed, has peaks of 2.8 at 5.9 eV, 4.2 at 7.6 eV and 4.0 at 9.5 eV.", "Without the coupling, by the same functional and shift, absorption would reach 1 per μm at 6.02 eV, which is 0.20 eV above its band gap of 5.82 eV; the spread between polarisations would be 0.09 eV; the index at 589 nm would be 1.81; the Abbe number would be 35.5; a film's efficiency would be 0.0%."]}, "run_times": {"this_property": ["r²SCAN single point (24 atoms, 16 k-points): 18 s on 4 vCPUs (AMD EPYC).", "r²SCAN single point (24 atoms, 60 k-points): 9 s on 16 vCPUs (AMD EPYC).", "r²SCAN single point with band energies, 5 runs (24 atoms, 16 k-points): from 8 s (bands at 14 k-points) to 15 s (bands at 27 k-points) on 16 vCPUs (AMD EPYC), summing to 55 s.", "r²SCAN single point with band energies (24 atoms, 16 k-points, bands at 5 k-points): 20 s on 4 vCPUs (AMD EPYC).", "HSE06 single point with band energies (24 atoms, 12 k-points, bands at 8 k-points): 37 s on 32 vCPUs (AMD EPYC).", "r²SCAN+SOC single point with band energies (24 atoms, 16 k-points, with a search for the band edges over many further k-points): 25 s on 16 vCPUs (AMD EPYC).", "r²SCAN+SOC single point with independent-particle optics (24 atoms, 24 k-points, 648-point k-mesh for the optics, 240 empty bands): 54 min on 32 vCPUs (AMD EPYC).", "r²SCAN single point with independent-particle optics (24 atoms, 24 k-points, 648-point k-mesh for the optics, 120 empty bands): 4.1 min on 16 vCPUs (AMD EPYC).", "r²SCAN single point with independent-particle optics (24 atoms, 24 k-points, 120 empty bands): 11 min on 4 vCPUs (AMD EPYC).", "Together these used 31 vCPU-hours."]}}